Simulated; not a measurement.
{"formula": "CsAuPuSe3", "space_group": "Cmcm", "property": "electric field gradients and quadrupole couplings", "method": {"name": "r²SCAN+rVV10", "program": "dft", "known_error": "These runs use the DFT code's usual PAW data, as the ground state did."}, "notes": ["The gradients are for atoms at rest. Vzz is the tensor's principal value of largest size. A coupling is the size of eQVzz/h, for the isotope's tabulated quadrupole moment Q (Stone, IAEA, INDC(NDS)-0833, 2021). A site's number counts its element's sites in the structure's order.", "Spin–orbit coupling is left out, which can move the gradients at and beside Au and Pu. In our tests it moved some heavy elements' by next to nothing, and Bi's in Bi₂Se₃ by over half.", "The gradients are those of the magnetic state, whose order, uneven filling of the orbitals or slight distortion can give a site a gradient or an asymmetry that the structure's symmetry forbids. Where it makes a site's atoms differ, the largest is given. An NQR line leaves out the hyperfine field of that order, which would split it.", "The remaining notes are on the crystal's structure and ground state.", "A partly filled 5f shell has several states in r²SCAN, and a calculation can end in one that is up to 0.1 eV per atom above the lowest, with another gap and another ranking of the magnetic orders.", "r²SCAN puts the filled 5f levels of plutonium too high and the empty ones too low, so the real gap may be much wider than r²SCAN's.", "r²SCAN+rVV10 can choose the wrong magnetic order, or give one to a crystal that really has none."], "caution": "Some of these results are doubtful; see the notes after them.", "structure": {"cell": {"a": 4.221, "b": 15.637, "c": 10.742}, "sites": [["Cs", "4c", 0, 0.2536, 0.25], ["Au", "4c", 0, 0.546, 0.25], ["Pu", "4a", 0, 0, 0], ["Se", "4c", 0, 0.9403, 0.25], ["Se", "8f", 0, 0.3796, 0.5395]], "relaxed_in": "r²SCAN+rVV10", "starting_structure": "a calculated one from the Alexandria database"}, "values": {"sites": {"Cs": {"Vzz_1e21_V_per_m2": 5.98, "asymmetry": 0.5, "isotope": "133Cs", "quadrupole_coupling_size_MHz": 0.496, "highest_NQR_line_MHz": 0.103}, "Au": {"Vzz_1e21_V_per_m2": -11.6, "asymmetry": 0.14, "Vzz_axis": "along c", "isotope": "197Au", "quadrupole_coupling_size_MHz": 153, "highest_NQR_line_MHz": 76.9}, "Pu": {"Vzz_1e21_V_per_m2": null}, "Se1": {"Vzz_1e21_V_per_m2": 13.9, "asymmetry": 0.89}, "Se2": {"Vzz_1e21_V_per_m2": 16.9, "asymmetry": 0.06}}}, "ground_state": {"method": "r²SCAN+rVV10", "program": "dft", "energy_above_hull_meV_per_atom": 0, "magnetic_order": "antiferromagnetic", "kind_of_order_is_decided_in_this_method": false}, "notes_on_the_results": {"notes": ["In 10²¹ V/m², Vzz comes out as +20.8 (asymmetry 0.91) at Pu. That isn't given as a value, since the f shell may be partly filled, and this calculation can't be relied on for which of its orbitals are filled.", "By Löwdin's projections in the DFT code, Au's d orbitals hold 9.65 electrons, and dxy + dx²−y² − (dxz + dyz)/2 − dz² is +0.08, with z along the axis of Vzz. These counts move charge from anions to cations, so they compare only between sites with like neighbours, and to about 0.03 electron. A positive imbalance makes Vzz more positive, but uneven p orbitals, which aren't counted, often outweigh it.", "The gradient at Au is less sure than the known error says. Those of linear gold(I) were 11 to 38% too small, and those of square-planar gold(III) up to 1.9 mm/s off, most of all where the measured one is near zero.", "Where the asymmetry is near 1, Vzz's sign and axis say little.", "The remaining notes are on the crystal's structure and ground state.", "The ground state's moments on plutonium are the spins alone, without the orbital moments that spin–orbit coupling brings. The real moments on plutonium, and their order, may be quite different, or they may vanish.", "The magnetic order is undecided, since the lowest states are too close to rank with confidence.", "We don't give the band gap with spin–orbit coupling, which is in doubt."]}, "run_times": {"this_property": ["r²SCAN+rVV10 single point with electric field gradients (24 atoms, 60 k-points, spin-polarised): 4.4 min on 16 vCPUs (Intel Xeon).", "r²SCAN+rVV10 single point (24 atoms, 60 k-points, spin-polarised): 15 min on 16 vCPUs (Intel Xeon).", "Together these used 5.2 vCPU-hours."]}}